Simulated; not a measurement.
{"formula": "BaPd(SeO3)2", "space_group": "C2/c", "property": "band gap under pressure", "method": {"name": "r²SCAN, from cells of slightly less and more volume with the shape and atoms relaxed, at 0 K", "program": "dft", "known_error": "In our tests of r²SCAN on nine mostly stiff crystals without moments, the gap's dE/d ln V was on average 1.0 eV from the measured one and its dE/dP 7 meV per GPa, though a soft crystal's error per GPa can be many times that."}, "notes": ["The remaining notes are on the crystal's structure and ground state.", "In our tests on compounds of Rh, Ir, Pd, Pt or Au with oxygen or a halogen, the gap in r²SCAN was typically 30 to 50% narrower than HSE06's, which may itself be too wide."], "caution": "Some of these results are doubtful; see the notes after them.", "values": {"gap_slope_with_pressure_meV_per_GPa": -5.3, "gap_slope_with_log_volume_eV": 0.19, "least_direct_gap_slope_with_log_volume_eV": 0.09, "hydrostatic_bulk_modulus_GPa": 35.4}, "structure": {"cell": {"a": 8.332, "b": 5.212, "c": 15.933, "beta": 91.34}, "sites": [["Ba", "4e", 0, 0.034, 0.25], ["Pd", "4a", 0, 0, 0], ["Se", "8f", 0.1371, 0.4904, 0.0913], ["O", "8f", 0.0424, 0.217, 0.6023], ["O", "8f", 0.032, 0.2948, 0.4191], ["O", "8f", 0.1874, 0.4412, 0.1925]], "relaxed_in": "r²SCAN", "starting_structure": "a calculated one from the Materials Project"}, "ground_state": {"method": "r²SCAN", "program": "dft", "energy_above_hull_meV_per_atom": 0, "band_gap_eV": 1.94, "magnetic_order": "none"}, "notes_on_the_results": {"notes": ["With 2% less and more volume (steps of 0.02 in ln V), and the shape and atoms relaxed, the pressure changes by +0.74 and −0.68 GPa, which is a bulk modulus of 35.4 GPa. Each 1% of volume changes a by 0.83%, b by 0.17% and c by 0.01%, and the angles too.", "The r²SCAN gap changes by −3 meV when squeezed and by +4 meV when stretched, so dE/d ln V is 0.19 eV and dE/dP is −5.3 meV per GPa.", "The least direct gap changes by −1 meV when squeezed and by +2 meV when stretched, so its dE/d ln V is 0.09 eV and its dE/dP is −2.4 meV per GPa.", "A slope of under 1 eV in the volume is within the method's error, so even its sign is unsure."]}, "run_times": {"this_property": ["r²SCAN relaxation in a fixed cell, 7 runs (20 atoms, 120 k-points): from 11 s (2 steps) to 74 s (6 steps) on 16 vCPUs (AMD EPYC), summing to 3.9 min.", "r²SCAN single point with band energies, 3 runs (20 atoms, 24 k-points, bands at 38 k-points): 7 to 10 s each on 16 vCPUs (AMD EPYC), summing to 26 s.", "Together these used 69 vCPU-minutes."]}}